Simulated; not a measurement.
{"formula": "BaRh4Si4", "space_group": "I4/m", "property": "electric field gradients and quadrupole couplings", "method": {"name": "r²SCAN", "program": "dft", "known_error": "In our tests on 74 crystals, 83 quadrupole couplings of various elements lay typically 10% from the measured ones, and within 25% four times in five, though small ones can be far off."}, "notes": ["The gradients are for atoms at rest. Vzz is the tensor's principal value of largest size. A coupling is the size of eQVzz/h, for the isotope's tabulated quadrupole moment Q (Stone, IAEA, INDC(NDS)-0833, 2021)."], "caution": "Some of these results are doubtful; see the notes after them.", "structure": {"cell": {"a": 8.724, "c": 4.12}, "sites": [["Ba", "2a", 0, 0, 0], ["Rh", "8h", 0.1448, 0.4105, 0], ["Si", "8h", 0.2197, 0.666, 0]], "relaxed_in": "r²SCAN", "starting_structure": "a calculated one from the Alexandria database"}, "values": {"sites": {"Ba": {"Vzz_1e21_V_per_m2": 7.15, "asymmetry": 0.0, "Vzz_axis": "along c", "isotope": "137Ba", "quadrupole_coupling_size_MHz": 40.8, "highest_NQR_line_MHz": 20.4}, "Rh": {"Vzz_1e21_V_per_m2": 4.33, "asymmetry": 0.28}, "Si": {"Vzz_1e21_V_per_m2": 4.42, "asymmetry": 0.75}}}, "ground_state": {"method": "r²SCAN", "program": "dft", "energy_above_hull_meV_per_atom": 50, "magnetic_order": "none"}, "notes_on_the_results": {"notes": ["At Rh and Si, a coarser mesh of k-points may change the gradient by up to a quarter, or by 0.04 × 10²¹ V/m² where it is small."]}, "run_times": {"this_property": ["r²SCAN single point with electric field gradients, 2 runs (9 atoms): 9 s (1,296 k-points) and 17 s (2,560 k-points) on 16 vCPUs (AMD EPYC)."]}}